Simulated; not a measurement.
{"material": "amorphous SiO₂/largely crystalline HfO₂ with an oxide layer of 75% Ge and 25% Y", "family": "dipole layers between amorphous silica and largely crystalline hafnia", "design": {"dopant": "Ge", "codopant": "Y", "share": 25}, "added_cations_1e14_per_cm2": {"Ge": 5.44, "Y": 1.81}, "method": "Learned potentials made this structure. NEP89 quenched the two films, and PET-MAD relaxed them, and then, with every mass set to 25 u, melted the middle of the stack at 5000 K, held it at 3200 K for 4.5 ps, cooled it to 1400 K in 9 ps and then to 100 K, and relaxed it. r²SCAN at 500 eV (PAW, Γ point, dipole correction) then relaxed it for up to 12 steps, towards 0.12 eV/Å. Atoms tagged 0 stayed where the potentials put them, and those tagged 2 moved as one body. The undoped stacks' and crystalline oxides' values were calculated beforehand in the DFT code, with the same PAW files. A threshold shift is the vacuum step of a blank, which is the same stack with a layer of HfO₂, less this stack's.", "check_against_measurements": "This method missed its check: for six elements, differences between mean shifts were 0.32 V off, where 0.25 was allowed and predicting no change gives 0.44. That supports a large change's direction, and not its size. The other quantities are unchecked. No measured shift was compared for Ge. Measured with Y alone, in other stacks: −0.14 V for 0.1 nm of its oxide, and −0.22 V for 0.7 nm (Zheng et al., IEEE Transactions on Electron Devices, 2022).", "limits": "There is no silicon channel, gate metal or fixed charge, and the layer was put at the interface by hand. The potentials have no explicit long-range electrostatics. PET-MAD's energies favour large dipoles more than r²SCAN's do, so it probably exaggerates differences between layers. The slab's free faces can set its gap. The melt's height is fixed by an assumed volume for each oxide, which the added thickness mostly repeats.", "note": "This is one small glass. Its step scatters from glass to glass by 0.6 to 1.2 V, depending on the layer, so only the mean of many is a prediction. A state's shares are as the DFT code divides it among the atoms, and another division would give other shares.", "zero_of_the_shifts": "The blank only adds HfO₂ to HfO₂, which should shift nothing, yet its vacuum step lies 0.26 ± 0.05 V from that of the stack with no layer, for an unknown cause. So the zero of these shifts is unsure by about that much, and those from the blank were mostly more negative than the measured ones. This layer's mean shift is negative from the blank and positive from the stack with no layer, so the calculation doesn't show which way it moves a threshold.", "threshold_shift_of_all_cells_V": {"mean": -0.084, "standard_error": 0.071, "cells": 126, "mean_from_the_stack_with_no_layer": 0.177}, "r2SCAN": {"vacuum_step_hafnia_less_silica_eV": -2.145, "slab_gap_eV": 3.234, "highest_filled_state_shares": {"O": 0.95, "Si": 0.02, "Hf": 0.02, "Ge": 0.0, "Y": 0.01}, "lowest_empty_state_shares": {"O": 0.54, "Si": 0.0, "Hf": 0.15, "Ge": 0.3, "Y": 0.01}, "threshold_shift_V": 0.645, "largest_force_left_eV_per_angstrom": 0.073, "dopants": {"Ge": {"effective_coordination_number": 4.25, "oxygen_bond_angstrom": 1.781, "share_of_its_oxygens_on_Si": 0.17, "share_of_its_oxygens_on_Hf": 0.65}, "Y": {"effective_coordination_number": 4.82, "oxygen_bond_angstrom": 2.27, "share_of_its_oxygens_on_Si": 0.17, "share_of_its_oxygens_on_Hf": 0.67}}, "Si_O_Si_bridges": 44, "oxygens_on_one_Si": 8, "O_O_bonds": 0}, "structure_from_the_learned_potentials": {"cell_angstrom": [10.5, 10.5, 29.0], "elements": "O Si O O O O Si O O O Si O O O Si O O Si O Si O Si O O O Si O Si Si O Si Si O O O O Si O O O O O Si O O O O O Si Si Si Si O O O O O O O O Si O O Si Si Si O O Si O Si O O Hf O Hf Hf Hf Hf O Hf O Hf Hf O O Hf O Hf O Hf O Hf O O Hf O O O Hf O Hf O O O O O O O O O O Hf O O O O O O O O O O O Hf Hf Hf O Hf O O Hf O O O O Hf O Hf O Hf O O O O O O Ge O Ge O O Ge O O O Y Y O Ge O O O Ge O O Ge", "tags": "01010000100110100100010101110100001000111101111011010101101111101001001111221122122112121211222211111221222112212122211112221221111212111222212111111111111111111111111", "positions_angstrom": [[2.121, 7.28, 5.192], [6.396, 9.006, 9.833], [10.264, 1.556, 7.926], [7.193, 3.849, 13.364], [2.691, 8.242, 7.681], [8.355, 8.876, 6.746], [4.831, 10.38, 6.075], [0.05, 10.174, 5.966], [9.84, 2.383, 11.844], [6.27, 8.581, 8.314], [0.687, 0.964, 6.703], [7.565, 7.461, 15.513], [1.453, 2.796, 9.918], [10.127, 7.461, 5.563], [2.019, 6.803, 11.176], [0.096, 8.623, 7.978], [5.405, 4.219, 6.341], [4.645, 5.406, 10.125], [1.073, 3.748, 7.531], [0.381, 2.865, 8.686], [3.674, 9.359, 5.497], [8.916, 3.279, 10.788], [3.021, 3.514, 5.668], [9.221, 8.033, 12.256], [0.8, 4.905, 5.208], [7.112, 4.923, 12.187], [10.206, 8.62, 14.649], [2.392, 3.017, 13.947], [0.868, 6.426, 5.775], [5.828, 5.027, 11.166], [1.425, 3.586, 5.956], [3.498, 0.993, 8.298], [4.831, 1.484, 5.601], [4.603, 10.494, 7.668], [7.212, 10.402, 9.921], [6.742, 6.724, 6.584], [9.913, 8.779, 6.516], [4.023, 2.496, 7.9], [3.411, 0.748, 9.906], [0.057, 10.263, 12.612], [3.55, 10.239, 12.504], [8.479, 4.728, 11.309], [6.857, 8.356, 6.828], [3.654, 6.614, 10.798], [1.332, 7.794, 12.361], [9.622, 3.572, 9.377], [7.175, 7.848, 10.643], [1.055, 6.288, 7.394], [9.532, 1.044, 12.762], [7.632, 7.787, 12.192], [1.317, 7.613, 8.284], [0.02, 8.645, 12.996], [0.813, 2.128, 5.553], [4.939, 9.241, 10.506], [2.126, 0.716, 7.445], [6.38, 2.975, 15.768], [3.608, 4.158, 10.109], [6.137, 9.443, 5.832], [7.565, 2.433, 10.49], [1.37, 7.442, 9.85], [4.322, 0.103, 11.112], [2.488, 3.175, 12.348], [3.678, 3.573, 14.719], [5.452, 5.758, 6.955], [7.079, 1.027, 11.076], [3.242, 7.932, 6.163], [4.287, 6.706, 6.348], [5.517, 1.133, 11.506], [4.372, 2.923, 6.357], [5.309, 5.519, 8.561], [2.235, 3.841, 10.897], [1.477, 5.256, 11.278], [2.757, 1.697, 17.093], [9.292, 7.062, 16.235], [2.623, 3.405, 21.787], [4.373, 4.82, 22.273], [4.772, 5.925, 18.733], [9.594, 3.024, 19.727], [4.372, 10.067, 22.287], [6.127, 5.932, 21.993], [6.026, 8.908, 19.588], [9.622, 3.402, 21.791], [0.872, 4.817, 22.273], [1.0, 5.751, 18.565], [4.874, 8.314, 15.181], [2.622, 0.68, 21.991], [9.277, 10.481, 15.896], [4.372, 8.693, 23.758], [9.795, 8.667, 19.501], [7.869, 3.444, 23.746], [2.68, 8.518, 19.693], [4.491, 7.489, 19.901], [9.624, 2.151, 23.375], [2.622, 8.653, 21.803], [4.369, 3.448, 23.744], [0.874, 10.065, 22.287], [0.991, 1.979, 19.333], [7.971, 9.438, 20.079], [0.843, 4.481, 20.153], [4.666, 3.578, 16.392], [2.319, 3.949, 17.979], [7.875, 4.817, 22.277], [0.872, 6.251, 23.804], [4.286, 9.848, 20.197], [4.373, 1.008, 23.803], [6.12, 3.407, 21.789], [6.12, 8.655, 21.803], [10.184, 3.524, 17.726], [1.062, 3.682, 14.696], [0.873, 1.007, 23.805], [0.876, 3.446, 23.744], [8.241, 5.263, 16.818], [2.623, 7.398, 23.382], [6.283, 4.468, 18.557], [7.878, 6.251, 23.807], [9.622, 0.674, 21.996], [6.125, 0.68, 21.993], [8.375, 4.699, 19.957], [8.266, 1.362, 16.825], [4.802, 0.723, 15.179], [0.846, 9.785, 20.096], [9.624, 5.93, 21.989], [9.621, 8.651, 21.802], [4.373, 6.252, 23.802], [6.039, 2.758, 19.664], [7.871, 10.065, 22.289], [6.123, 2.155, 23.374], [9.578, 8.982, 17.364], [2.767, 2.989, 19.85], [5.245, 2.189, 17.868], [7.327, 10.054, 15.353], [2.624, 2.156, 23.373], [2.221, 1.44, 14.229], [2.622, 5.932, 21.988], [0.83, 6.233, 16.549], [2.815, 6.687, 18.31], [6.288, 0.892, 16.604], [7.873, 1.006, 23.808], [9.624, 7.398, 23.382], [0.873, 8.693, 23.758], [6.125, 7.4, 23.384], [4.173, 4.566, 20.088], [7.868, 8.692, 23.76], [9.416, 6.682, 18.465], [7.898, 2.031, 19.716], [2.503, 9.641, 15.242], [2.525, 9.243, 17.773], [3.49, 0.226, 14.173], [4.315, 1.949, 20.238], [0.918, 5.441, 14.87], [0.518, 0.835, 16.786], [2.334, 6.243, 14.374], [6.5, 8.588, 14.759], [9.701, 5.651, 14.666], [6.724, 8.832, 13.044], [8.041, 0.6, 12.302], [8.342, 3.594, 15.136], [3.181, 7.369, 16.007], [0.918, 7.33, 19.802], [7.818, 5.6, 18.498], [6.006, 9.933, 17.922], [4.557, 5.555, 16.733], [6.661, 6.963, 18.779], [2.151, 0.061, 16.727], [7.242, 6.384, 12.859], [9.443, 1.435, 14.35], [1.146, 2.497, 17.57]]}, "structure_after_r2SCAN": {"cell_angstrom": [10.5, 10.5, 29.0], "elements": "O Si O O O O Si O O O Si O O O Si O O Si O Si O Si O O O Si O Si Si O Si Si O O O O Si O O O O O Si O O O O O Si Si Si Si O O O O O O O O Si O O Si Si Si O O Si O Si O O Hf O Hf Hf Hf Hf O Hf O Hf Hf O O Hf O Hf O Hf O Hf O O Hf O O O Hf O Hf O O O O O O O O O O Hf O O O O O O O O O O O Hf Hf Hf O Hf O O Hf O O O O Hf O Hf O Hf O O O O O O Ge O Ge O O Ge O O O Y Y O Ge O O O Ge O O Ge", "tags": "01010000100110100100010101110100001000111101111011010101101111101001001111221122122112121211222211111221222112212122211112221221111212111222212111111111111111111111111", "positions_angstrom": [[2.121, 7.28, 5.192], [6.459, 8.974, 9.818], [10.264, 1.556, 7.926], [7.322, 3.793, 13.237], [2.691, 8.242, 7.681], [8.355, 8.876, 6.746], [4.831, 10.38, 6.075], [0.05, 10.174, 5.966], [9.874, 2.392, 11.719], [6.27, 8.581, 8.314], [0.687, 0.964, 6.703], [7.738, 7.393, 15.393], [1.458, 2.777, 9.895], [10.127, 7.461, 5.563], [2.082, 6.759, 11.142], [0.096, 8.623, 7.978], [5.405, 4.219, 6.341], [4.672, 5.377, 10.102], [1.073, 3.748, 7.531], [0.381, 2.865, 8.686], [3.674, 9.359, 5.497], [8.91, 3.291, 10.699], [3.021, 3.514, 5.668], [9.343, 7.934, 12.09], [0.8, 4.905, 5.208], [7.159, 4.905, 12.114], [10.301, 8.637, 14.457], [2.503, 2.892, 13.845], [0.868, 6.426, 5.775], [5.848, 5.0, 11.146], [1.425, 3.586, 5.956], [3.498, 0.993, 8.298], [4.831, 1.484, 5.601], [4.603, 10.494, 7.668], [7.281, 10.363, 9.926], [6.742, 6.724, 6.584], [9.913, 8.779, 6.516], [4.023, 2.496, 7.9], [3.413, 0.724, 9.894], [0.103, 10.231, 12.366], [3.569, 10.155, 12.395], [8.499, 4.753, 11.195], [6.857, 8.356, 6.828], [3.698, 6.588, 10.765], [1.447, 7.784, 12.307], [9.618, 3.61, 9.304], [7.248, 7.768, 10.537], [1.055, 6.288, 7.394], [9.618, 1.026, 12.601], [7.752, 7.715, 12.064], [1.317, 7.613, 8.284], [0.108, 8.632, 12.812], [0.813, 2.128, 5.553], [5.002, 9.204, 10.475], [2.126, 0.716, 7.445], [6.597, 2.85, 15.53], [3.643, 4.124, 10.087], [6.137, 9.443, 5.832], [7.57, 2.426, 10.42], [1.383, 7.384, 9.839], [4.362, 0.064, 11.042], [2.532, 3.043, 12.256], [3.829, 3.438, 14.546], [5.452, 5.758, 6.955], [7.107, 1.021, 11.04], [3.242, 7.932, 6.163], [4.287, 6.706, 6.348], [5.544, 1.099, 11.461], [4.372, 2.923, 6.357], [5.309, 5.519, 8.561], [2.272, 3.8, 10.858], [1.537, 5.212, 11.287], [2.991, 1.448, 17.003], [9.511, 6.994, 15.982], [2.914, 3.238, 21.49], [4.664, 4.652, 21.976], [5.055, 5.776, 18.456], [9.856, 2.87, 19.448], [4.664, 9.9, 21.99], [6.418, 5.764, 21.696], [6.314, 8.752, 19.307], [9.913, 3.234, 21.494], [1.164, 4.65, 21.976], [1.249, 5.582, 18.286], [5.058, 8.261, 15.015], [2.914, 0.512, 21.694], [9.47, 10.408, 15.706], [4.663, 8.526, 23.462], [10.075, 8.512, 19.233], [8.16, 3.277, 23.449], [2.952, 8.305, 19.423], [4.783, 7.318, 19.632], [9.915, 1.984, 23.078], [2.913, 8.486, 21.506], [4.66, 3.28, 23.447], [1.165, 9.898, 21.99], [1.228, 1.842, 19.097], [8.25, 9.291, 19.814], [1.139, 4.331, 19.876], [4.903, 3.493, 16.15], [2.613, 3.774, 17.681], [8.166, 4.65, 21.98], [1.164, 6.084, 23.507], [4.552, 9.664, 19.904], [4.665, 0.841, 23.507], [6.411, 3.24, 21.492], [6.412, 8.488, 21.507], [10.48, 3.454, 17.481], [1.209, 3.607, 14.596], [1.165, 0.84, 23.508], [1.167, 3.279, 23.447], [8.526, 5.142, 16.534], [2.914, 7.231, 23.086], [6.579, 4.344, 18.247], [8.17, 6.084, 23.51], [9.914, 0.507, 21.699], [6.416, 0.512, 21.696], [8.65, 4.561, 19.676], [8.464, 1.313, 16.619], [4.972, 0.642, 14.983], [1.134, 9.619, 19.818], [9.915, 5.762, 21.692], [9.912, 8.484, 21.505], [4.664, 6.085, 23.506], [6.3, 2.65, 19.406], [8.163, 9.898, 21.992], [6.414, 1.988, 23.077], [9.824, 8.881, 17.129], [3.079, 2.77, 19.555], [5.424, 2.118, 17.635], [7.53, 9.977, 15.168], [2.915, 1.989, 23.076], [2.33, 1.329, 14.174], [2.913, 5.764, 21.691], [1.078, 6.163, 16.282], [3.078, 6.484, 18.082], [6.489, 0.818, 16.374], [8.164, 0.839, 23.512], [9.916, 7.23, 23.086], [1.164, 8.526, 23.462], [6.416, 7.233, 23.087], [4.501, 4.354, 19.781], [8.159, 8.524, 23.463], [9.668, 6.555, 18.2], [8.149, 1.9, 19.461], [2.662, 9.495, 15.056], [2.696, 9.006, 17.528], [3.622, 0.134, 14.048], [4.625, 1.765, 20.026], [1.123, 5.382, 14.604], [0.719, 0.729, 16.583], [2.584, 6.099, 14.106], [6.685, 8.512, 14.606], [9.929, 5.666, 14.358], [6.901, 8.811, 12.902], [8.081, 0.642, 12.27], [8.568, 3.473, 14.933], [3.398, 7.215, 15.772], [1.171, 7.153, 19.537], [8.093, 5.468, 18.215], [6.269, 9.852, 17.7], [4.815, 5.467, 16.455], [6.939, 6.832, 18.497], [2.319, -0.124, 16.559], [7.309, 6.358, 12.797], [9.655, 1.387, 14.19], [1.399, 2.36, 17.326]]}, "run_times": ["melt and quench of 2 cells with the learned potential PET-MAD, 64 runs (167 atoms): 2,322 to 6,673 s each on 4 vCPUs (AMD EPYC, Intel Xeon).", "r²SCAN relaxation, 127 runs (167 atoms): 107 to 737 s each on 16 vCPUs (AMD EPYC, Intel Xeon).", "HSE06 single point, 4 runs (167 atoms): 471 to 529 s each on 16 vCPUs (AMD EPYC)."]}